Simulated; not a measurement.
{"formula": "Ni2CoO2(BO3)", "space_group": "Pbam", "property": "refractive index and optical absorption", "method": {"name": "r²SCAN+U by independent particles, moved to HSE06's gap, without excitons, local fields, phonons or spin–orbit coupling", "program": "dft", "known_error": "In our test on pyrite, in which so large a shift was set by d levels, this method put the edge of absorption over 1 eV too high."}, "notes": ["In a magnet one shift for all transitions is crude, and those within an ion's own shell, which colour many such crystals, are missing.", "The onsets share the error of HSE06's gap. In our tests on 44 magnetic insulators of 3d metals, HSE06 missed the measured gap, mostly an edge of absorption, by 0.7 eV on average, and was usually too wide.", "The remaining notes are on the crystal's structure and ground state.", "In our tests on oxides of divalent Mn or Ni, the gap in r²SCAN with a U was mostly too narrow, by up to 1.8 eV.", "r²SCAN+U can choose the wrong magnetic order, or give one to a crystal that really has none."], "caution": "Some of these results are doubtful; see the notes after them.", "values": {"refractive_index_at_long_wavelengths": 2.14, "electronic_permittivity": 4.59, "refractive_index_at_589_nm": 2.23, "refractive_index_at_589_nm_by_polarisation": {"along a": 2.26, "along b": 2.14, "along c": 2.29}, "birefringence_at_long_wavelengths": 0.111, "birefringence_at_589_nm": 0.153, "abbe_number": 16, "onset_of_direct_absorption_at_1_per_μm_eV": 3.36, "onset_above_band_gap_eV": 0.22, "onset_of_direct_absorption_at_10_per_μm_eV": 3.78, "direct_absorption_at_589_nm_per_μm": 0, "efficiency_of_an_ideal_solar_cell_0.5_μm_thick_by_direct_absorption_percent": 1.8}, "structure": {"cell": {"a": 9.183, "b": 11.96, "c": 2.932}, "sites": [["Ni", "2a", 0, 0, 0], ["Ni", "2d", 0, 0.5, 0.5], ["Ni", "4g", 0.0031, 0.2795, 0], ["Co", "4h", 0.2412, 0.8876, 0.5], ["B", "4h", 0.233, 0.1391, 0.5], ["O", "4g", 0.1136, 0.8573, 0], ["O", "4g", 0.1239, 0.4212, 0], ["O", "4h", 0.1185, 0.6404, 0.5], ["O", "4h", 0.1552, 0.0397, 0.5], ["O", "4h", 0.1586, 0.2392, 0.5]], "relaxed_in": "r²SCAN+U (U = 2.4 eV on Ni and 2.3 eV on Co)", "starting_structure": "a guess, made by putting other elements into another crystal's structure, and relaxing or resizing it with learned potentials"}, "ground_state": {"method": "r²SCAN+U", "program": "dft", "energy_above_hull_meV_per_atom": 0, "magnetic_order": "ferrimagnetic"}, "notes_on_the_results": {"notes": ["The shift to HSE06's gap, of 1.16 eV, is probably set by d or f levels. It would then be false for the other transitions, and this spectrum far from the real one.", "Every transition is moved up by 1.16 eV, which makes the least direct gap 3.14 eV, as in HSE06. That is also its band gap.", "The transition across r²SCAN+U's least direct gap, at Γ, is weak: its Kane energy 2|p|²/m is 0.01 eV, as a mean over polarisations (0.00 along a, 0.04 along b and 0.00 along c). The first transition at that point whose mean Kane energy is 1 eV or more lies 1.17 eV higher.", "Some polarisation reaches 1 per μm at 3.34 eV, and at 3.57 eV all of them do, a spread of 0.23 eV. By axis, it is first reached at 3.34 eV along a, 3.40 eV along b and 3.57 eV along c.", "Up to 10 eV, the mean ε₂, smoothed by 0.1 eV, has peaks of 4.9 at 4.8 eV, 3.8 at 6.3 eV and 3.3 at 8.2 eV.", "Sunlight (AM1.5G) offers 1.2 mA/cm² above the band gap of 3.14 eV, of which a film 500 nm thick on a mirror, with no reflection at its front, absorbs 0.7. With only the radiative loss of a perfect absorber with that gap, a film's efficiency would be 1.8%.", "If this gap lies between the filled and the empty d levels of Co, HSE06 may overstate it, since in pyrite it sets such levels over 1 eV farther apart than GW does (Zhang and Jiang, 2021, Front. Chem. 9, 747972). The onsets would then be too high, and the index too low."]}, "run_times": {"this_property": ["HSE06 single point with band energies (36 atoms, 24 k-points, bands at 8 k-points, spin-polarised): 3.2 min on 16 vCPUs (AMD EPYC).", "r²SCAN+U single point with independent-particle optics (36 atoms, 120 k-points, 318 bands, k·p interpolation between the k-points, spin-polarised): 3.0 min on 16 vCPUs (AMD EPYC).", "r²SCAN+U single point with independent-particle optics (36 atoms, 120 k-points, 1 k-point for the optics, 106 empty bands, spin-polarised): 2.1 min on 16 vCPUs (AMD EPYC).", "Together these used 2.2 vCPU-hours."]}}